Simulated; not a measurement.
{"formula": "NiIr3", "space_group": "C2/m", "property": "orbital make-up of the electronic states", "method": {"name": "r²SCAN, with Löwdin's projections of the states", "program": "our DFT code", "known_error": "In our tests on 61 crystals, our DFT code and VASP agreed within 0.05 eV on a centre and 1 point on a share nine times in ten, but another choice of orbitals often changes a share by 10 to 60% of itself, and typically moves a centre by 0.1 eV, or by 0.3 for an early metal's d and 0.7 for a metal's p."}, "notes": ["Our DFT code projects the states on free atoms' orbitals, made orthogonal by Löwdin's method, and our own script averages over energy, so counts and shares are approximate.", "A shell's centre is the mean energy of the middle 80% of its filled states, over all its element's atoms, and its marks are the means around their 10% and 90% points. Its count includes its share of the bonds, so a formally empty shell has one too.", "Energies are from the Fermi level, and states are counted down to −12 eV. A shell may have gaps between its marks, so its centre is a mean and needn't be a level. Weight in a distant band can pull a mark far out, and the centre too.", "Densities of states are of both spins, and are converged to about 5%, except beside narrow peaks and in dips. Those at the Fermi level are averaged over about 0.1 eV, so beside a steep edge they take in its tail.", "The rest of the states lies in shells that aren't named, such as most elements' outer s, or in no orbital, as between the atoms. Most metals' empty p shells aren't projected on, so their neighbours' counts and shares take in part of that weight.", "These states are calculated without spin–orbit coupling, which would split Ir 5d.", "The remaining notes are on the crystal's structure and ground state.", "r²SCAN can give a metal moments that are too large, or that the real one lacks, and can choose the wrong order."], "values": {"filled_shells": {"Ni 3d": {"electrons_per_atom": 8.7, "centre_eV": -2.13, "lower_mark_eV": -4.3, "upper_mark_eV": -0.6}, "Ir 5d": {"electrons_per_atom": 7.9, "centre_eV": -3.87, "lower_mark_eV": -6.7, "upper_mark_eV": -0.9}}, "states_at_the_fermi_level_per_eV_per_atom": 0.92, "mean_states_per_eV_per_atom_in_ranges_from_the_fermi_level": {"−1.5 to 0 eV": 1.23, "−0.3 to 0 eV": 1.03, "0 to 0.3 eV": 0.9, "0 to 1.5 eV": 0.92}, "shares_at_the_fermi_level_percent": {"Ir 5d": 63, "Ni 3d": 31, "the rest": 5}, "states_at_the_fermi_level_per_eV_per_atom_of_its_element": {"Ni 3d": 1.16, "Ir 5d": 0.78}}, "structure": {"cell": {"a": 8.807, "b": 2.696, "c": 4.607, "beta": 100.17}, "sites": [["Ni", "2a", 0, 0, 0], ["Ir", "2d", 0, 0.5, 0.5], ["Ir", "4i", 0.2496, 0, 0.7536]], "relaxed_in": "r²SCAN", "starting_structure": "a calculated one from the Alexandria database"}, "ground_state": {"method": "r²SCAN", "program": "our DFT code", "energy_above_hull_meV_per_atom": 18, "magnetic_order": "ferromagnetic"}, "notes_on_the_results": {"notes": ["Within 1.5 eV of the Fermi level the density of states, per eV and atom and averaged over about 0.1 eV, is highest (1.50) at −1.40 eV. Within 1.5 eV of the Fermi level it is lowest (0.45) at the upper end of that range."]}, "run_times": {"this_property": ["Our DFT code, r²SCAN single point with density of states (4 atoms, 1,568 k-points, 9,375-point k-mesh for the density of states, spin-polarised): 77 s on 16 vCPUs (AMD EPYC)."]}}